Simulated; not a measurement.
{"formula": "Fe2Ir3Zn", "space_group": "P4/mmm", "property": "magnetocrystalline anisotropy and orbital moments", "method": {"name": "r²SCAN with spin–orbit coupling, in the projected form, by second variation, summed by tetrahedra", "program": "dft", "known_error": "On 20 ferromagnetic metals in our tests, given their measured structures and orders, it had the measured easy direction for 16 and the anisotropy constant within a factor of two for 10, but another order can reverse its sign. r²SCAN has no unique form for spins that can tilt. On 60 random magnets with small cells, in the DFT code but with smearing, older PAW data and coarser k-meshes, the spin–orbit part in its multicollinear form, which we trust less, differed from the projected form's by a median of 21%, and had the other sign for 6. In the projected form, second variation came within 10% of self-consistent runs for 56 of the 58 of those that had both."}, "notes": ["These values belong to the calculated collinear order, which may well not be the real one, and another order would have others.", "With so heavy an element, second variation can be a third off a self-consistent result.", "The anisotropy is for 0 K, and includes the dipolar energy. We haven't tested the orbital moments against measurements.", "An element's sites are numbered as they come in the structure.", "The remaining notes are on the crystal's structure and ground state.", "r²SCAN puts the magnetic metals Cr, Fe and Co too low in energy beside many of their compounds, so one that has been made can seem unstable, most of all where that element is among its competing phases.", "The magnetic orders were compared without spin–orbit coupling, which is strong on Ir, and can change which is lowest.", "r²SCAN can give a metal moments that are too large, or that the real one lacks, and can choose the wrong order."], "caution": "The crystal's structure or ground state is in some doubt; see the notes after the results.", "values": {"anisotropy_constant_MJ_per_m3": -6.85, "anisotropy_energy_meV_per_magnetic_atom": -1.7, "easy_plane_at_right_angles_to": "c", "direction_is_clear_of_the_k_point_error": true, "field_that_turns_it_out_of_the_plane_T": 13, "spin_magnetisation_T": 1.31, "orbital_moments_μB": {"spins along c": {"Fe": 0.106, "Ir1": 0.148, "Ir2": 0.105}, "spins along a": {"Fe": 0.098, "Ir1": 0.137, "Ir2": 0.095}}}, "structure": {"cell": {"a": 3.015, "c": 8.966}, "sites": [["Fe", "2g", 0, 0, 0.17], ["Ir", "1c", 0.5, 0.5, 0], ["Ir", "2h", 0.5, 0.5, 0.3292], ["Zn", "1b", 0, 0, 0.5]], "relaxed_in": "r²SCAN", "starting_structure": "a calculated one from the Alexandria database"}, "ground_state": {"method": "r²SCAN", "program": "dft", "energy_above_hull_meV_per_atom": 20, "magnetic_order": "ferromagnetic"}, "notes_on_the_results": {"notes": ["Spin–orbit coupling is added to the collinear state by second variation. In r²SCAN the spin moments within atomic spheres are Fe 3.43, Ir1 1.01, Ir2 0.68 μB. The magnetic atoms are taken to be those of Fe.", "The spins lie in the plane at right angles to c. Along c they cost 1.74 meV per magnetic atom more, so K = −6.85 MJ/m³, to within about 0.18 from the k-points and how they are summed.", "In meV per magnetic atom, the energy along a less that along c is made of −1.67 from spin–orbit coupling in second variation with smearing, −0.02 from removing the smearing and −0.05 from the dipolar fields between the atoms (without a sample's shape). Half the change in each element's spin–orbit energy is Fe +0.33, Ir −1.57, Zn +0.01. That splits what two elements cause together equally between them, and would add up to the first part if second order were exact.", "Orbital moments are means over a site's atoms, projected on orthogonalised (Löwdin) atomic orbitals, in second variation, and positive where parallel to the atom's spin.", "As a magnet it has no easy axis, and so no magnetic hardness.", "The dipolar part is summed over the spin density of the run without spin–orbit coupling. It leaves out each atom's field on itself, taking an atom to be all the points that lie nearest to it.", "In its projected form, r²SCAN sees the spin density only along the direction that is being tested, so a tilt of the spins away from that direction has no exchange field.", "The finest k-mesh has 11,664 points. The directions' energies are summed on it by tetrahedra, which have no smearing but converge more slowly with the k-mesh. The density, the spin and orbital moments and the elements' shares have a Gaussian smearing of 0.1 eV. The PAW data and the cutoff, of 627 eV, are the defaults of the DFT code.", "The remaining notes are on the crystal's structure and ground state.", "The crystal's relaxation moved far from the starting structure."]}, "run_times": {"this_property": ["r²SCAN single point (6 atoms, 432 k-points, spin-polarised): 32 s on 4 vCPUs (Intel Xeon).", "NumPy and SciPy, dipolar sum over the spin density: 7 s on 4 vCPUs (Intel Xeon).", "r²SCAN single point with force-theorem magnetic anisotropy, continued from the converged state, 2 runs (6 atoms, 432 k-points, spin-polarised): 5.2 min (3,456-point k-mesh for the non-self-consistent bands) and 8.8 min (11,664-point k-mesh for the non-self-consistent bands) on 4 vCPUs (Intel Xeon).", "Together these used 59 vCPU-minutes."]}}